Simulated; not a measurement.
{"formula": "Ba6Al4(B6O13)(B6O14)(BO3)2", "space_group": "P-1", "property": "the gap and the moments in HISS, a hybrid with two range separations", "method": {"name": "a middle-range hybrid, starting from the crystal as relaxed in r²SCAN", "program": "dft", "run_in": "HISS", "in_general": "HISS has exact exchange only at middle range (Lucero et al., 2012). Spin–orbit coupling and zero-point motion are left out. Allowing for those, in our tests it usually beat HSE06 in main-group semiconductors above 1.5 eV (tetrahedral ones mostly within 0.3), copper and silver halides, and wide-gap ionic crystals, though there it stays too narrow. Narrower gaps were too wide, and transition-metal oxides' by up to 3 eV. The DFT code gives the levels and the moments, and our own scripts find the band edges among them.", "caveats": ["The authors of HISS fitted its three parameters partly to the band gaps of a small set of solids, and this crystal may have been among them."]}, "notes": ["The DFT code calculated the crystal as relaxed in r²SCAN, with no atom moved, in HISS, which has exact exchange only at middle range, on PBE: at most 36%, where two electrons are 0.8 Å apart, and none where they meet or are far apart."], "structure": {"cell": {"a": 7.025, "b": 13.926, "c": 14.756, "alpha": 86.63, "beta": 89.01, "gamma": 83.52}, "sites": [["Ba", "2i", 0.0434, 0.1458, 0.243], ["Ba", "2i", 0.0521, 0.6397, 0.242], ["Ba", "2i", 0.2097, 0.9046, 0.4536], ["Ba", "2i", 0.2162, 0.4083, 0.4529], ["Ba", "2i", 0.4271, 0.8863, 0.1751], ["Ba", "2i", 0.438, 0.3908, 0.1716], ["Al", "2i", 0.0503, 0.5923, 0.9662], ["Al", "2i", 0.0616, 0.1788, 0.9576], ["Al", "2i", 0.281, 0.6422, 0.627], ["Al", "2i", 0.288, 0.1408, 0.6279], ["B", "2i", -0.0019, 0.6094, 0.7705], ["B", "2i", 0.0096, 0.1152, 0.7738], ["B", "2i", 0.1562, 0.6714, 0.4452], ["B", "2i", 0.16, 0.1696, 0.447], ["B", "2i", 0.2302, 0.3666, 0.9333], ["B", "2i", 0.2541, 0.862, 0.9246], ["B", "2i", 0.4139, 0.4459, 0.6482], ["B", "2i", 0.4189, 0.1178, 0.0348], ["B", "2i", 0.4252, 0.6256, 0.0351], ["B", "2i", 0.4273, 0.9446, 0.6485], ["B", "2i", 0.4288, 0.7238, 0.3392], ["B", "2i", 0.429, 0.227, 0.339], ["B", "2i", 0.4746, 0.373, 0.8033], ["B", "2i", 0.4972, 0.1267, 0.1995], ["O", "2i", 0.0463, 0.3658, 0.1408], ["O", "2i", 0.0475, 0.8447, 0.143], ["O", "2i", 0.07, 0.8566, 0.947], ["O", "2i", 0.0699, 0.5941, 0.4249], ["O", "2i", 0.0786, 0.0921, 0.4226], ["O", "2i", 0.0797, 0.303, 0.9643], ["O", "2i", 0.0938, 0.9489, 0.2615], ["O", "2i", 0.1087, 0.4495, 0.2709], ["O", "2i", 0.117, 0.4607, 0.9501], ["O", "2i", 0.1441, 0.655, 0.7269], ["O", "2i", 0.1655, 0.1519, 0.7315], ["O", "2i", 0.1634, 0.1963, 0.5356], ["O", "2i", 0.1719, 0.7016, 0.5319], ["O", "2i", 0.227, 0.729, 0.3738], ["O", "2i", 0.2337, 0.2309, 0.3798], ["O", "2i", 0.2873, 0.6253, 0.9725], ["O", "2i", 0.2947, 0.1172, 0.9662], ["O", "2i", 0.2919, 0.3504, 0.8413], ["O", "2i", 0.3101, 0.8588, 0.8356], ["O", "2i", 0.3425, 0.5225, 0.593], ["O", "2i", 0.3514, 0.0209, 0.5947], ["O", "2i", 0.3724, 0.1033, 0.1245], ["O", "2i", 0.3953, 0.5989, 0.1253], ["O", "2i", 0.3912, 0.8717, 0.9898], ["O", "2i", 0.3981, 0.3504, 0.9942], ["O", "2i", 0.4062, 0.2103, 0.2412], ["O", "2i", 0.4203, 0.707, 0.2416], ["O", "2i", 0.4436, 0.8539, 0.6162], ["O", "2i", 0.4511, 0.3569, 0.6123], ["O", "2i", 0.4465, 0.4587, 0.7379], ["O", "2i", 0.4863, 0.9581, 0.7353], ["O", "2i", 0.495, 0.8162, 0.3526], ["O", "2i", 0.4997, 0.6816, 0.6516]], "relaxed_in": "r²SCAN", "starting_structure": "a measured one from the Crystallography Open Database"}, "values": {"band_gap_by_HISS_in_eV": 7.17, "excess_of_the_least_direct_gap_over_the_band_gap_by_HISS_in_eV": 0}, "notes_on_the_results": {"notes": ["Band gap (HISS): 7.17 eV, direct, at Γ. r²SCAN's own gap is 5.14 eV, and direct."]}, "run_times": {"this_calculation": ["HISS single point with band energies (114 atoms, 3 k-points, bands at 7 k-points): 16 min on 32 vCPUs (AMD EPYC)."]}}